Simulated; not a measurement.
{"formula": "Li5Rh3O8", "space_group": "P-1", "property": "refractive index and optical absorption", "method": {"name": "r²SCAN by independent particles, moved to HSE06's gap, without excitons, local fields, phonons or spin–orbit coupling", "program": "dft", "known_error": "Our tests don't cover a spectrum that fails its checks."}, "notes": ["Coordinates of k are in the reciprocal axes of the conventional cell.", "The remaining notes are on the crystal's structure and ground state.", "r²SCAN can choose the wrong magnetic order, or give one to a crystal that really has none."], "caution": "Some of these results are doubtful; see the notes after them.", "values": {"refractive_index_at_589_nm": null, "onset_of_direct_absorption_at_1_per_μm_eV": null}, "structure": {"cell": {"a": 5.047, "b": 5.116, "c": 5.984, "alpha": 89.84, "beta": 72.53, "gamma": 80.18}, "sites": [["Li", "1a", 0, 0, 0], ["Li", "2i", 0.4957, 0.2388, 0.8826], ["Li", "2i", 0.4962, 0.76, 0.6326], ["Rh", "1b", 0, 0, 0.5], ["Rh", "2i", 0.0003, 0.5002, 0.2452], ["O", "2i", 0.2307, 0.1342, 0.6802], ["O", "2i", 0.2354, 0.607, 0.9399], ["O", "2i", 0.2341, 0.1325, 0.2016], ["O", "2i", 0.2324, 0.6248, 0.4415]], "relaxed_in": "r²SCAN", "starting_structure": "a guess, made by putting other elements into another crystal's structure, and relaxing or resizing it with learned potentials"}, "ground_state": {"method": "r²SCAN", "program": "dft", "energy_above_hull_meV_per_atom": 0, "magnetic_order": "ferromagnetic"}, "notes_on_the_results": {"notes": ["The unshifted direct gap is under 0.15 eV. The dipoles grow as one over that gap, and a shift doesn't shrink them, so the absorption near the edge can be far too high. So none of the figures in these notes is given as a value.", "Optical spectrum by independent particles, in the DFT code with r²SCAN, without excitons, local fields, phonons or spin–orbit coupling. Every transition is moved up by 0.44 eV, which makes the least direct gap 0.56 eV, as in HSE06. The band gap in HSE06 is 0.27 eV, and without phonons nothing is absorbed between the two.", "The transition across r²SCAN's least direct gap, at the zone-boundary point k = (0.5, 0, 0.5), is weak: its Kane energy 2|p|²/m is 0.08 eV, as a mean over polarisations. The first one at that point whose mean Kane energy is 1 eV or more lies 2.88 eV higher. But absorption is strong just above that gap, from transitions at other k-points, so this one doesn't describe the edge, which is given no Kane energy.", "Averaged over polarisations, absorption reaches 1 per μm (10⁴ cm⁻¹) at 0.56 eV, which is 0.29 eV above the band gap of 0.27 eV, and 10 per μm at 0.63 eV. At 589 nm (2.10 eV) it is 1.6 per μm.", "Some polarisation reaches 1 per μm at 0.56 eV, and at 0.64 eV all of them do, a spread of 0.08 eV. The first polarisation lies nearly perpendicular to the ac plane and the last at 8° from a, 87° apart.", "Up to 8 eV, the mean ε₂, smoothed by 0.1 eV, has peaks of 28 at 0.8 eV, 5.9 at 3.9 eV and 9.1 at 6.0 eV.", "With the ions held, the mean permittivity is 17.33 in the static limit, for a long-wave index of 4.16 and a birefringence of 2.569. At 589 nm the mean refractive index is 1.97 (1.66 nearly perpendicular to the ac plane, 1.79 along c and 2.39 nearly perpendicular to the bc plane), with a birefringence of 0.734. That photon's energy lies above the direct gap, so the index there is the real part of a complex one, and can change fast with the wavelength. The mean index rises by 0.9198 from 656 to 486 nm, for an Abbe number of 1.1, which doesn't count, since the crystal absorbs at or near those wavelengths.", "Sunlight (AM1.5G) offers 69.0 mA/cm² above the band gap of 0.27 eV, of which a film 500 nm thick on a mirror, with no reflection at its front, absorbs 60.4 by direct transitions. With only the radiative loss of a perfect absorber with that gap, the film's efficiency would be 3.1%.", "The shift exceeds the gap that it corrects, so the strength of the absorption near the edge is uncertain. In a magnet one shift for all transitions is crude, and those within an ion's own shell, which colour many such crystals, are missing.", "HSE06 can hold up moments and open a false gap in a compound of a 4d or 5d metal that is really a metal, as many ruthenates and molybdates are.", "The remaining notes are on the crystal's structure and ground state.", "Without a U, the gap in r²SCAN of a compound with moments on an open d shell can be several times too narrow.", "The ground state leaves out spin–orbit coupling, which is strong on Rh, and can change or remove the moments, and with them the order and any gap."]}, "run_times": {"this_property": ["HSE06 single point with band energies, 3 runs (16 atoms, 48 k-points, spin-polarised): from 61 s (bands at 9 k-points) to 65 s (bands at 7 k-points) on 16 vCPUs (Intel Xeon), summing to 3.1 min.", "PBEsol+U single point, 7 runs (16 atoms, 18 k-points, spin-polarised): 6 to 16 s each on 4 vCPUs, summing to 67 s.", "PBEsol+U search for the lowest filling of the orbitals (16 atoms, 18 k-points, spin-polarised, light settings): 34 s on 4 vCPUs (AMD EPYC).", "r²SCAN single point with independent-particle optics (16 atoms, 672 k-points, 336-point k-mesh for the optics, 111 bands, k·p interpolation between the k-points, spin-polarised): 60 s on 16 vCPUs (AMD EPYC).", "r²SCAN single point with independent-particle optics (16 atoms, 672 k-points, 1 k-point for the optics, 34 empty bands, spin-polarised): 1.8 min on 16 vCPUs (Intel Xeon).", "Together these used 1.7 vCPU-hours."]}}